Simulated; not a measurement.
{"formula": "SnS", "space_group": "I4/m", "property": "effective masses", "method": {"name": "r²SCAN+rVV10 without spin–orbit coupling or phonons, as the bare bands' conductivity masses, averaged over each edge's carriers at 300 K", "program": "The DFT code and BoltzTraP2 26.3.1", "known_error": "In our tests against HSE06 with spin–orbit coupling, r²SCAN's mean masses were 8% off for the electrons of 12 semiconductors and 13% off for the holes of nine, which were mostly too light."}, "notes": ["A carrier's mass is the harmonic mean over directions.", "The distance to the next band is the least at one k-point, among the states within 0.1 eV of the edge.", "Coordinates of k are in the reciprocal axes of the conventional cell."], "caution": "The crystal's structure or ground state is in some doubt; see the notes after the results.", "values": {"electron_mass_mₑ": 0.62, "electron_masses_by_direction_mₑ": {"in the ab plane": 0.63, "along c": 0.62}, "electron_density_of_states_mass_mₑ": 2.3, "effective_density_of_conduction_states_at_300_K_per_cm3": 8.9e+19, "conduction_bottom_at": "near k = (0.4, 0.14, 0.41)", "distance_to_the_next_conduction_band_eV": 0.59, "hole_mass_mₑ": 0.45, "hole_masses_by_direction_mₑ": {"in the ab plane": 0.31, "along c": 4.2}, "hole_density_of_states_mass_mₑ": 1.0, "effective_density_of_valence_states_at_300_K_per_cm3": 2.5e+19, "valence_top_at": "Γ", "distance_to_the_next_valence_band_eV": 0.58}, "measured": ["Measured on SnS (orthorhombic, Pnma): electron mass 0.45 m_e (density-of-states).", "Measured on SnS (Pnma): electron mass 0.45 m_e (density-of-states, approximate).", "Measured on SnS (orthorhombic, Pnma): hole mass 0.95 m_e (density-of-states).", "Measured on SnS (orthorhombic, Pnma): hole mass 0.2 m_e (single crystal, in the basal plane, infrared free-carrier reflection)."], "structure": {"cell": {"a": 11.189, "c": 3.728}, "sites": [["Sn", "8h", 0.1028, 0.2187, 0], ["S", "8h", 0.1359, 0.6634, 0]], "relaxed_in": "r²SCAN+rVV10", "starting_structure": "a calculated one from the Alexandria database"}, "ground_state": {"method": "r²SCAN+rVV10", "program": "dft", "energy_above_hull_meV_per_atom": 112, "magnetic_order": "none"}, "notes_on_the_results": {"notes": ["The remaining notes are on the crystal's structure and ground state.", "The crystal lies 112 meV per atom above another structure of this formula, a measured one (COD 8104281) in space group Pnma.", "At its size, the gap in r²SCAN+rVV10 is typically 20 to 40% too narrow, by our tests, and can be under half the real one."]}, "run_times": {"this_property": ["r²SCAN+rVV10 single point with band energies, 2 runs (8 atoms, 48 k-points): 4 s (bands at 2 k-points) and 8 s (bands at 53 k-points) on 4 vCPUs (AMD EPYC).", "r²SCAN+rVV10 single point with band energies, 5 runs (8 atoms, 48 k-points): from 5 s (bands at 120 k-points) to 10 s (bands at 320 k-points) on 16 vCPUs (AMD EPYC), summing to 39 s.", "BoltzTraP2, band interpolation and Boltzmann transport (8 atoms, 3 bands, 636 irreducible k-points): 24 s on 4 vCPUs (AMD EPYC).", "Together these used 13 vCPU-minutes."]}}